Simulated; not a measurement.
{"formula": "CsSrAlSe3", "space_group": "Cmcm", "property": "spin–orbit splittings at the band edges", "method": {"name": "r²SCAN with spin–orbit coupling", "program": "dft", "known_error": "In our tests on 11 semiconductors with no atom heavier than tellurium, r²SCAN's split-off energies were typically 5% under the measured ones (in Carrier and Wei, arXiv:cond-mat/0403409), while its gaps are usually too narrow, and its spin splittings have had only one test against measurement (Sakano et al., arXiv:1205.3005)."}, "notes": ["The bands, and so the gap, were made self-consistent with spin–orbit coupling, with no atom moved.", "The crystal has an inversion, which with time reversal keeps every level twofold, so no band's spins are split.", "The remaining notes are on the crystal's structure and ground state.", "The gap in r²SCAN+rVV10 is typically 20 to 30% too narrow, by our tests."], "structure": {"cell": {"a": 4.208, "b": 15.923, "c": 11.954}, "sites": [["Cs", "4c", 0, 0.266, 0.25], ["Sr", "4a", 0, 0, 0], ["Al", "4c", 0, 0.5495, 0.25], ["Se", "4c", 0, 0.9558, 0.25], ["Se", "8f", 0, 0.3744, 0.5827]], "relaxed_in": "r²SCAN+rVV10", "starting_structure": "a calculated one from the Open Quantum Materials Database"}, "values": {"r²SCAN_gap_without_the_coupling_eV": 2.21, "r²SCAN_gap_with_the_coupling_eV": 2.18, "valence_top_at": "Γ", "conduction_bottom_at": "Γ", "valence_spin_splitting_meV": 0, "valence_spin_splitting_coefficient_α_eV_Å": 0, "conduction_spin_splitting_meV": 0, "conduction_spin_splitting_coefficient_α_eV_Å": 0}, "ground_state": {"method": "r²SCAN+rVV10", "program": "dft", "energy_above_hull_meV_per_atom": 77, "magnetic_order": "none"}, "notes_on_the_results": {"notes": ["Without the coupling, neither edge is a threefold level that lies clear of the other bands, so no split-off energy is given."]}, "run_times": {"this_property": ["r²SCAN single point, 2 runs (12 atoms): 13 s (24 k-points) and 24 s (120 k-points) on 4 vCPUs (Intel Xeon).", "r²SCAN single point with band energies (12 atoms, 24 k-points, bands at 49 k-points): 18 s on 16 vCPUs (Intel Xeon).", "r²SCAN single point with band energies (12 atoms, 24 k-points, bands at 4 k-points): 13 s on 4 vCPUs (Intel Xeon).", "r²SCAN+SOC single point with band energies (12 atoms, 24 k-points, with a search for the band edges over many further k-points): 12 s on 16 vCPUs (AMD EPYC).", "Together these used 11 vCPU-minutes."]}}